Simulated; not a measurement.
{"formula": "Ti2ReZn", "space_group": "P4/mmm", "property": "plasma frequency and Fermi velocity", "method": {"name": "r²SCAN", "program": "The DFT code and BoltzTraP2 26.3.1", "known_error": "In our tests on 28 metals, its plasma frequencies missed the measured ones by 13% in the median and were mostly too high, most of all in the magnets Fe and FeSn, at 1.7 and 2.6 times the measured."}, "notes": ["BoltzTraP2 interpolated the bands from 312 irreducible k-points. The sums over the Fermi surface are at 300 K, without spin–orbit coupling. The plasma frequency is Drude's, unscreened. All electrons are taken to have one mean free path λ, which isn't calculated. Correlations that make electrons heavier are left out."], "caution": "The crystal's structure or ground state is in some doubt; see the notes after the results.", "values": {"plasma_frequency_eV": 3.71, "rms_fermi_velocity_1e5_m_per_s": 3.59, "resistivity_times_mean_free_path_1e-16_ohm_m2": 13.5, "lowest_plasma_frequency_eV": 3.6, "highest_plasma_frequency_eV": 3.77, "resistivity_times_mean_free_path_along_best_axis_1e-16_ohm_m2": 13.3, "resistivity_times_mean_free_path_along_worst_axis_1e-16_ohm_m2": 13.6}, "structure": {"cell": {"a": 3.166, "c": 6.078}, "sites": [["Ti", "2g", 0, 0, 0.2394], ["Re", "1c", 0.5, 0.5, 0], ["Zn", "1d", 0.5, 0.5, 0.5]], "relaxed_in": "r²SCAN", "starting_structure": "a calculated one from the Open Quantum Materials Database"}, "ground_state": {"method": "r²SCAN", "program": "dft", "energy_above_hull_meV_per_atom": 0, "magnetic_order": "none"}, "notes_on_the_results": {"notes": ["The plasma frequency is 3.77 eV in the ab plane and 3.60 along c, with a root mean square of 3.71. On their own k-mesh, these sums have 0.62 states per eV and atom at the Fermi level.", "The resistivity times λ is 13.6 × 10⁻¹⁶ Ω m² in the ab plane and 13.3 along c, with a harmonic mean of 13.5.", "The remaining notes are on the crystal's structure and ground state.", "Learned potentials relaxed some other structures of this formula and put them higher, and DFT didn't calculate them, so one may still be lower."]}, "run_times": {"this_property": ["r²SCAN single point with band energies, 3 runs (4 atoms, 810 k-points): from 9 s (bands at 126 k-points) to 16 s (bands at 320 k-points) on 4 vCPUs (Intel Xeon), summing to 37 s.", "BoltzTraP2, band interpolation and Boltzmann transport, 2 runs (4 atoms, 6 bands): 4 s (312 irreducible k-points) and 6 s (126 irreducible k-points) on 4 vCPUs (AMD EPYC).", "Together these used 3.1 vCPU-minutes."]}}